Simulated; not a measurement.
{"material": "amorphous Si₇₆N₂₄ at 2.488 g/cm³", "family": "covalent amorphous films", "design": {"base": "Si", "second": "N", "second_percent": 24, "third": null, "third_percent": 0, "fourth": null, "fourth_percent": 0, "packing": 98}, "nominal_atomic_percent": {"N": 24.0, "Si": 76.0}, "method": "One cell of this glass, which learned potentials quenched from the melt and DFT then relaxed. One cell's values scatter about the glass's. Springs hindered gas molecules from forming while it was hot, and where there is Si they also hinder any O from bonding to C or H. The density is an input. So fast a quench leaves far more dangling bonds than a real film has, and the composition may really crystallise or unmix. VASP then calculated the cells in r²SCAN+rVV10 at one k-point, without spin. A learned potential proposes how the ions follow a strain or a field, and directions in which it slides are pinned. That can leave one cell's modulus a fifth too high. The moduli are Voigt's averages, an upper bound. Neighbours are counted within 0.4 Å of the sum of their covalent radii but not across four-membered rings, and their means are over the atoms other than hydrogen. The mean bond length averages each kind of bond's median, and leaves out bonds to hydrogen. The formation energy is from the elements' crystals and molecules, with no correction. The electrons' responses are plain r²SCAN's. The spectrum is of independent electrons on a finer mesh, with the empty bands raised by HSE06's shift. The index is at 633 nm, from ε∞ in a finite field, with that spectrum's dispersion.", "check_against_measurements": {"summary": "Against measurements on deposited films, at their measured densities, this method's mean error, and its root-mean-square error in a change, were: Young's modulus 15% high and 31% (9 cases, and 4 with no value); index 31% high and 76% (10 cases, and 7 with no value); dielectric constant κ 4% low and 23% (13 cases, and 1 with no value). Over amorphous materials of all sorts, they were 1% high and 2% for 50 bond lengths, and 1% high and 13% for 53 coordination numbers. The index did no better than predicting no change. No formation energy or thermal conductivity was compared.", "properties": {"Young's modulus": {"bar": "missed, with an error in a change of 31%, against a bar of 22% and 143% for predicting no change", "least_change_taken_as_resolved": "37%"}, "dielectric constant κ": {"bar": "missed, with an error in a change of 23%, against a bar of 15% and 40% for predicting no change", "least_change_taken_as_resolved": "27%"}, "mean bond length": {"bar": "missed, with an error in a change of 2.7% among films, against a bar of 2% and 22% for predicting no change", "least_change_taken_as_resolved": "4%"}, "mean coordination number": {"bar": "missed, with an error in a change of 13% (15% among films), against a bar of 10% and 69% for predicting no change", "least_change_taken_as_resolved": "17%"}}, "failed": {"refractive index": "an error in a change of 76%, against a bar of 3.5% and 18% for predicting no change"}}, "atoms_in_the_cell": {"N": 24, "Si": 76}, "density_g_per_cm3": 2.488, "youngs_modulus_gpa": 143.919, "mean_coordination": 3.72, "mean_bond_length_angstrom": 2.139, "formation_energy_ev_per_atom": -0.186, "pressure_gpa": -2.681, "bulk_modulus_gpa": 93.363, "shear_modulus_gpa": 57.888, "failures": [], "structure_from_the_learned_potential": {"cubic_cell_side_angstrom": 11.814, "positions_angstrom": {"N": [[10.844, 9.264, 4.067], [5.044, 3.733, 1.524], [4.02, 8.355, 7.241], [3.904, 3.502, 9.797], [5.274, 1.663, 11.398], [6.258, 6.303, 5.56], [1.4, 7.975, 3.278], [4.284, 0.942, 1.968], [3.347, 6.64, 4.946], [5.399, 5.676, 3.33], [3.964, 9.379, 4.565], [2.694, 2.609, 0.332], [7.873, 2.06, 10.674], [6.381, 9.601, 6.068], [11.024, 9.198, 10.774], [7.576, 0.166, 1.015], [10.561, 2.164, 10.088], [9.422, 11.512, 10.66], [10.267, 10.529, 1.342], [5.946, 11.221, 3.699], [3.064, 6.116, 1.988], [1.554, 8.655, 5.915], [1.476, 2.153, 9.608], [6.415, 8.403, 3.524]], "Si": [[11.219, 4.871, 5.753], [5.216, 10.031, 11.323], [0.547, 2.602, 3.167], [5.623, 9.025, 7.566], [4.456, 0.386, 3.629], [10.75, 10.724, 3.031], [11.637, 7.715, 9.996], [10.985, 2.586, 0.012], [3.515, 1.393, 5.788], [0.542, 4.892, 3.679], [1.887, 0.42, 9.58], [0.922, 8.969, 7.539], [10.739, 4.906, 0.054], [9.084, 0.262, 6.079], [9.221, 0.531, 3.691], [4.643, 5.419, 1.804], [0.22, 11.151, 8.265], [1.165, 1.308, 5.111], [8.156, 4.057, 7.763], [10.118, 2.264, 2.343], [8.362, 3.606, 3.175], [6.849, 3.59, 1.409], [2.014, 5.899, 8.663], [6.662, 6.728, 3.869], [2.292, 6.474, 3.536], [0.52, 7.864, 1.728], [3.843, 4.537, 8.241], [3.246, 8.247, 5.68], [10.883, 6.014, 2.139], [10.681, 7.772, 7.554], [8.833, 5.903, 3.4], [5.214, 6.412, 11.49], [1.115, 11.239, 3.729], [1.644, 11.462, 0.107], [10.274, 10.356, 9.665], [1.203, 5.4, 10.842], [1.238, 1.845, 0.977], [8.008, 2.343, 5.132], [6.53, 2.544, 6.981], [4.467, 3.495, 6.25], [2.32, 3.304, 10.609], [8.332, 5.063, 11.66], [9.109, 1.208, 9.87], [8.815, 10.893, 0.335], [7.371, 7.052, 10.889], [7.382, 11.346, 2.701], [7.362, 9.063, 0.229], [10.119, 6.059, 9.069], [3.804, 11.166, 1.129], [5.689, 10.927, 8.967], [3.722, 8.159, 10.888], [4.985, 2.068, 9.706], [5.358, 4.708, 9.928], [9.834, 3.105, 6.368], [9.301, 8.574, 4.376], [4.771, 5.582, 4.974], [11.304, 1.176, 6.872], [3.188, 10.366, 3.302], [0.039, 4.859, 8.029], [7.248, 7.608, 8.574], [3.905, 0.506, 8.265], [7.587, 0.623, 8.0], [11.647, 9.803, 0.493], [8.143, 9.869, 6.071], [4.288, 2.301, 0.896], [7.521, 3.661, 9.994], [11.765, 2.567, 8.867], [7.524, 6.121, 6.767], [6.938, 1.595, 0.217], [2.254, 6.833, 0.559], [9.553, 6.533, 5.61], [2.85, 8.088, 8.599], [5.678, 9.641, 4.483], [7.768, 9.0, 2.567], [0.727, 9.084, 4.446], [8.939, 9.169, 8.152]]}}, "structure_relaxed_by_dft": {"cubic_cell_side_angstrom": 11.814, "positions_angstrom": {"N": [[10.841, 9.26, 4.072], [5.051, 3.719, 1.478], [4.039, 8.336, 7.242], [3.97, 3.474, 9.775], [5.327, 1.652, 11.3], [6.253, 6.291, 5.554], [1.4, 7.978, 3.285], [4.353, 0.909, 1.922], [3.358, 6.628, 4.941], [5.397, 5.652, 3.325], [3.975, 9.379, 4.562], [2.733, 2.509, 0.279], [7.924, 2.135, 10.694], [6.393, 9.612, 6.075], [10.976, 9.223, 10.774], [7.589, 0.173, 1.011], [10.579, 2.16, 10.058], [9.437, 11.534, 10.673], [10.278, 10.525, 1.337], [5.989, 11.21, 3.694], [3.054, 6.104, 2.005], [1.567, 8.664, 5.918], [1.483, 2.172, 9.56], [6.438, 8.393, 3.537]], "Si": [[11.153, 4.845, 5.756], [5.225, 10.016, 11.332], [0.537, 2.614, 3.132], [5.639, 9.01, 7.569], [4.503, 0.381, 3.613], [10.759, 10.727, 3.03], [11.6, 7.713, 10.088], [11.012, 2.591, 11.792], [3.494, 1.408, 5.784], [0.512, 4.894, 3.694], [1.827, 0.412, 9.568], [0.928, 8.97, 7.55], [10.843, 4.937, 0.001], [9.022, 0.414, 6.02], [9.282, 0.579, 3.641], [4.637, 5.408, 1.797], [0.183, 11.145, 8.244], [1.138, 1.301, 5.083], [8.094, 4.065, 7.824], [10.117, 2.292, 2.268], [8.373, 3.596, 3.196], [6.851, 3.574, 1.431], [1.992, 5.877, 8.709], [6.665, 6.707, 3.863], [2.274, 6.467, 3.551], [0.52, 7.866, 1.721], [3.836, 4.561, 8.258], [3.258, 8.238, 5.679], [10.893, 6.009, 2.115], [10.673, 7.802, 7.55], [8.836, 5.898, 3.375], [5.224, 6.432, 11.503], [1.129, 11.24, 3.694], [1.653, 11.437, 0.093], [10.26, 10.377, 9.655], [1.316, 5.334, 10.886], [1.25, 1.815, 0.951], [7.79, 2.336, 5.158], [6.369, 2.528, 7.427], [4.465, 3.488, 6.292], [2.371, 3.272, 10.59], [8.384, 5.128, 11.759], [9.107, 1.221, 9.868], [8.833, 10.894, 0.335], [7.395, 7.07, 10.892], [7.436, 11.352, 2.704], [7.384, 9.063, 0.228], [10.082, 6.1, 9.074], [3.818, 11.138, 1.125], [5.656, 10.895, 8.989], [3.715, 8.16, 10.89], [5.002, 1.99, 9.578], [5.368, 4.723, 9.957], [9.664, 3.121, 6.35], [9.284, 8.612, 4.397], [4.773, 5.555, 4.983], [11.282, 1.157, 6.853], [3.201, 10.379, 3.31], [0.01, 4.863, 8.015], [7.279, 7.607, 8.572], [3.821, 0.42, 8.264], [7.548, 0.562, 8.07], [11.652, 9.808, 0.478], [8.143, 9.938, 6.056], [4.333, 2.256, 0.831], [7.598, 3.776, 10.091], [11.762, 2.578, 8.819], [7.508, 6.107, 6.772], [6.957, 1.598, 0.192], [2.263, 6.839, 0.569], [9.518, 6.548, 5.597], [2.862, 8.065, 8.598], [5.689, 9.637, 4.483], [7.782, 8.997, 2.559], [0.731, 9.095, 4.451], [8.926, 9.214, 8.132]]}}, "run_times": ["melt and quenches on learned NEPs in LAMMPS, and an anneal on PET-MAD-S 1.6, 6 runs (100 atoms): 3,319 to 3,572 s each on 4 vCPUs (AMD EPYC).", "r²SCAN+rVV10 relaxation in VASP, 6 runs (100 atoms): 336 to 783 s each on 16 vCPUs (AMD EPYC).", "r²SCAN response to a field in VASP, 3 runs (100 atoms): 1,902 to 2,656 s each on 16 vCPUs (AMD EPYC).", "r²SCAN+rVV10 force constants in VASP, 3 runs (100 atoms): 447 to 1,219 s each on 16 vCPUs (AMD EPYC, Intel Xeon).", "r²SCAN+rVV10 elastic constants in VASP, 6 runs (100 atoms): 656 to 1,565 s each on 16 vCPUs (AMD EPYC, Intel Xeon).", "HSE06 levels in VASP, 4 runs (100 atoms): 125 to 144 s each on 16 vCPUs (AMD EPYC).", "r²SCAN optical spectrum in VASP, 4 runs (100 atoms): 638 to 807 s each on 16 vCPUs (AMD EPYC, Intel Xeon).", "r²SCAN response to a field in VASP, with no result: 138 s on 16 vCPUs (AMD EPYC)."]}